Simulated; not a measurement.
{"reaction": "Zr(NCO)4 → Zr(NCO)3 + NCO", "what": "Loss of NCO from tetrakis(isocyanato)zirconium as a radical, in the gas", "ligands": {"NCO": "isocyanato"}, "about": "Each species is calculated as one uncharged molecule in vacuum, in its lowest form found, whatever its form in a real solid, liquid or vapour. Molecules are chosen to fill series, and some have never been made.", "series": ["Loss of NCO from M(NCO)4 as a radical, in the gas", "Loss of X from ZrX4 as a radical, in the gas", "Loss of NCO from Zr(NCO)Z3 as a radical, in the gas"], "method": {"program": "The DFT code, in Gaussian basis sets, with all electrons and scalar relativity (X2C).", "structures": "Shapes, conformers and spins were searched with the learned potential OrbMol-v2. The lowest few of each spin were then relaxed in PBE0-D3(BJ), which also gave the harmonic vibrations. That used x2c-TZVPPall on C and H, and the energies' basis on other atoms.", "energies": "Single points on those structures, each with a search for lower electronic states, in x2c-TZVPPall (quadruple zeta from K on) with added diffuse functions, and with no counterpoise correction. Open shells are unrestricted, and so is a singlet where that lowers it. Each species has the spin that is lowest in ωB97M-V, which is the main method. ωB97M(2) is a double hybrid. Its second-order term can fail badly for a partly filled d shell, above all in the first row.", "CCSD(T)": "On restricted Hartree–Fock orbitals, in x2c-TZVPPall, plus MP2's change on going to x2c-QZVPPall with added diffuse functions. Hf to Hg instead have cc-pwCVTZ-PP and cc-pwCVQZ-PP, with core potentials. The valence is correlated, with any shells just under it, and the rest is frozen. It isn't extrapolated to a complete basis.", "thermal_terms": "An ideal gas at 1 bar, of rigid rotors with PBE0-D3(BJ)'s unscaled harmonic vibrations. The entropy of modes under about 100 cm⁻¹ is damped by Grimme's formula. Only one conformer counts, so entropies and free energies of floppy molecules are rough. All the methods share these terms, and the spin–orbit shift.", "charges_and_bond_orders": "Intrinsic charges and spin populations come from the DFT code's own form of intrinsic atomic orbitals, and bond orders are Wiberg–Mayer indices in similar orbitals.", "spin_orbit_coupling": "Its shift is that of self-consistent two-component PBE0, in a triple-zeta basis with spin–orbit core potentials on heavy atoms. A light degenerate radical has its first-order lowering instead, and a free F, Cl or Br atom has its hydride's shift plus that lowering (an atom's from the DFT code's built-in PBE atom)."}, "check_against_measurements": "This reaction counts as unchecked, as the check had too few cases like it. On 30 measured transition metals' bond enthalpies (nearly all to F, Cl or methyl, and none of them to Zr or Hf), ωB97M-V is off by a mean of 18 kJ/mol (4.8%), and passes the marks that were set beforehand.", "check_of_the_search": "Of 139 random reactions that were searched again, with 2.5 times the effort and other random starts, 0 of 263 species and 2 of 32 saddles came out over 4 kJ/mol lower. The largest fall in a barrier was 41 kJ/mol (13%). The reaction enthalpies moved by a mean of 0.1 kJ/mol (0.04%). That leaves out 1 whose repeat hadn't ended.", "products_less_reactants": {"enthalpy_at_298_K_kJ_per_mol": {"ωB97M-V": 493.7, "PBE0-D3(BJ)": 494.4, "r²SCAN-D4": 490.0, "ωB97M(2)": 500.2, "CCSD(T)": 497.1}, "agreement": "The 5 values agree on its sign. They span 10 kJ/mol, or 2% of ωB97M-V's.", "its_parts_kJ_per_mol": {"ωB97M-V electronic energy": 502.7, "spin–orbit shift": -0.7, "PBE0-D3(BJ) zero-point energy": -9.7, "heating to 298 K": 1.3}, "PBE0-D3(BJ)_entropy_at_298_K_J_per_mol_K": 181, "ωB97M-V_Gibbs_energy_at_1_bar_kJ_per_mol": {"298 K": 440, "500 K": 402, "700 K": 364}, "D3(BJ)_dispersion's_part_of_PBE0's_value_kJ_per_mol": 8.6}, "the_broken_bond_in_PBE0-D3(BJ)": {"ligand": "NCO", "distances_Å": {"Zr–N": 2.021}, "bond_order": 0.88, "relaxed_force_constant_N_per_m": 310, "ligand's_intrinsic_charge_e": -0.41, "ligand's_Bader_charge_e": -0.65, "electronic_energy_to_part_the_unrelaxed_fragments_kJ_per_mol": 524, "their_relaxation_afterwards_kJ_per_mol": {"the rest": -19, "the ligand": -2}}, "ceilings_on_the_rate": {"method": "A rough ceiling, as no path was searched: the equilibrium constant, times the rate at which the two products would rejoin if every collision of hard spheres 5 Å across did so, and at most kT/h. A barrier to rejoining, a change of spin or the need to line up makes the real rate lower, perhaps by powers of ten. It's the forward rate alone, in the high-pressure limit, so a small molecule at a reactor's pressure can be far slower, and a surface far faster. The rates aren't checked against measurements, and an error of 10 kJ/mol changes one 8-fold at 300 °C. The methods share their entropies, whose error can be tenfold too, and isn't in the spread.", "200 °C": {"log10_of_the_rate_per_s": {"ωB97M-V": -35.1, "PBE0-D3(BJ)": -35.2, "r²SCAN-D4": -34.7, "ωB97M(2)": -35.8, "CCSD(T)": -35.5}, "spread_across_methods_in_powers_of_ten": 1.1, "in_ωB97M-V": {"set_by": "the products' parting", "ΔH_kJ_per_mol": 492, "log10_of_the_prefactor_of_exp(−ΔH/RT)_per_s": 19.3}}, "300 °C": {"log10_of_the_rate_per_s": {"ωB97M-V": -25.6, "PBE0-D3(BJ)": -25.7, "r²SCAN-D4": -25.3, "ωB97M(2)": -26.2, "CCSD(T)": -25.9}, "spread_across_methods_in_powers_of_ten": 0.9, "in_ωB97M-V": {"set_by": "the products' parting", "ΔH_kJ_per_mol": 491, "log10_of_the_prefactor_of_exp(−ΔH/RT)_per_s": 19.2}}, "400 °C": {"log10_of_the_rate_per_s": {"ωB97M-V": -18.9, "PBE0-D3(BJ)": -19.0, "r²SCAN-D4": -18.6, "ωB97M(2)": -19.4, "CCSD(T)": -19.2}, "spread_across_methods_in_powers_of_ten": 0.8, "in_ωB97M-V": {"set_by": "the products' parting", "ΔH_kJ_per_mol": 490, "log10_of_the_prefactor_of_exp(−ΔH/RT)_per_s": 19.1}}}, "species": [{"species": "Zr(NCO)4", "name": "tetrakis(isocyanato)zirconium", "formula": "C4N4O4Zr", "spin": "singlet", "starts_relaxed": {"by the learned potential": 32, "by DFT, until clearly higher": 1}, "in_PBE0-D3(BJ)": {"bonds_to_the_centre": [{"ligand": "NCO", "count": 4, "distances_Å": {"Zr–N": 2.02}, "bond_order": 0.88, "relaxed_force_constant_N_per_m": 310, "ligand's_intrinsic_charge_e": -0.4}], "angles_degrees": {"N–Zr–N": [109, 110]}, "centre's_charge_e": {"intrinsic": 1.62, "Bader": 2.62}, "dipole_moment_D": 0.01, "highest_filled_level_eV": -9.08, "orbital_gap_eV": 6.45, "zero_point_energy_kJ_per_mol": 139.6, "entropy_at_298_K_J_per_mol_K": 503, "strongest_harmonic_infrared_bands_[cm⁻¹,km/mol]": [[170, 12], [436, 684], [654, 231], [1461, 594], [2327, 9204]], "atoms_Å": "Zr 0.000 0.000 0.000; O -4.281 -0.943 0.130; C -3.148 -0.692 0.095; N -1.973 -0.431 0.058; O 1.975 -1.704 3.527; C 1.452 -1.253 2.593; N 0.910 -0.786 1.624; O 1.757 -1.705 -3.640; C 1.291 -1.255 -2.676; N 0.808 -0.788 -1.677; O 0.546 4.352 -0.014; C 0.399 3.201 -0.011; N 0.247 2.006 -0.007"}}, {"species": "Zr(NCO)3", "name": "tris(isocyanato)zirconium", "formula": "C3N3O3Zr", "spin": "doublet", "⟨S²⟩_in_ωB97M-V": 0.751, "starts_relaxed": {"by the learned potential": 32, "by DFT, until clearly higher": 1}, "in_PBE0-D3(BJ)": {"bonds_to_the_centre": [{"ligand": "NCO", "count": 3, "distances_Å": {"Zr–N": 2.033}, "bond_order": 0.84, "relaxed_force_constant_N_per_m": 293, "ligand's_intrinsic_charge_e": -0.43}], "angles_degrees": {"N–Zr–N": [120]}, "centre's_charge_e": {"intrinsic": 1.3, "Bader": 2.07}, "centre's_intrinsic_spin_population": 1.05, "dipole_moment_D": 0.09, "highest_filled_level_eV": -5.98, "orbital_gap_eV": 3.43, "zero_point_energy_kJ_per_mol": 103.1, "entropy_at_298_K_J_per_mol_K": 453, "strongest_harmonic_infrared_bands_[cm⁻¹,km/mol]": [[109, 4], [432, 463], [656, 135], [1455, 401], [2322, 6573]], "atoms_Å": "Zr 0.000 0.000 0.000; O -0.367 4.369 0.373; C -0.269 3.215 0.282; N -0.168 2.018 0.187; O 2.860 -1.718 -2.869; C 2.109 -1.264 -2.107; N 1.330 -0.793 -1.317; O -2.605 -2.665 2.339; C -1.916 -1.958 1.727; N -1.200 -1.223 1.093"}}, {"species": "NCO", "name": "the neutral radical of the isocyanato ligand", "formula": "CNO", "smiles": "[N]=C=O", "spin": "doublet", "⟨S²⟩_in_ωB97M-V": 0.764}], "run_times": ["search over shapes, conformers and spins, with the learned potential OrbMol-v2, 3 runs (3 to 13 atoms): 10 to 73 s each on 4 vCPUs (AMD EPYC).", "PBE0-D3(BJ) relaxations and vibrations, in the DFT code, 2 runs (10 to 13 atoms): 331 to 343 s each on 8 vCPUs (AMD EPYC).", "single points in four functionals, with PBE0's charges and bond orders, in the DFT code, 2 runs (10 to 13 atoms): 145 to 205 s each on 8 vCPUs (AMD EPYC).", "PBE0-D3(BJ) relaxations and vibrations, in the DFT code (3 atoms): 67 s on 4 vCPUs (Intel Xeon).", "single points in four functionals, with PBE0's charges and bond orders, in the DFT code (3 atoms): 20 s on 4 vCPUs (AMD EPYC).", "PBE0 single points without and with spin–orbit coupling, in the DFT code (13 atoms): 15 s on 8 vCPUs (AMD EPYC).", "CCSD(T) in a triple-zeta basis, and MP2 in a quadruple-zeta one, in the DFT code (13 atoms): 965 s on 16 vCPUs (AMD EPYC).", "PBE0 single points without and with spin–orbit coupling, in the DFT code, 2 runs (3 to 10 atoms): 14 to 141 s each on 4 vCPUs (AMD EPYC).", "CCSD(T) in a triple-zeta basis, and MP2 in a quadruple-zeta one, in the DFT code, in which at least one calculation stopped for want of memory (10 atoms): 316 s on 16 vCPUs (AMD EPYC).", "CCSD(T) in a triple-zeta basis, and MP2 in a quadruple-zeta one, in the DFT code (10 atoms): 696 s on 32 vCPUs (Intel Xeon).", "CCSD(T) in a triple-zeta basis, and MP2 in a quadruple-zeta one, in the DFT code (3 atoms): 20 s on 4 vCPUs (AMD EPYC).", "PBE0-D3(BJ) single points of the two unrelaxed fragments, in the DFT code (10 atoms): 35 s on 4 vCPUs (AMD EPYC)."]}